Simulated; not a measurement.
{"formula": "TiCu5Sn2", "space_group": "P4/mmm", "property": "Mössbauer parameters", "of": {"nucleus": "119Sn"}, "method": {"name": "r²SCAN", "program": "dft", "known_error": "In our tests its isomer shifts missed 27 measured ones by 0.12 mm/s on average, and its splittings were typically a quarter off, and too large for tin(II)."}, "notes": ["The parameters are for atoms at rest. Velocities are for the γ ray of 23.87 keV. The splitting has the sign of eQVzz, for the excited level's tabulated quadrupole moment Q of −132 mb (Stone, IAEA, INDC(NDS)-0833, 2021). A site's number counts its element's sites in the structure's order.", "The isomer shift is against CaSnO₃ or SnO₂, from the density at the nucleus by a straight line that is fitted to the measured shifts of 27 sites. How well it ranks similar crystals hasn't been tested.", "Spin–orbit coupling is left out, which can move the gradients at and beside Sn. In our tests it moved some heavy elements' by next to nothing, and Bi's in Bi₂Se₃ by over half.", "The remaining notes are on the crystal's structure and ground state.", "r²SCAN puts grey tin, the reference for Sn, about 0.1 eV per atom too far below white tin, the metal (against the real difference in Mehl et al., arXiv:2010.07168). So a metal's formation energy can be about 0.1 eV too high for each Sn atom, as our fit to measured intermetallics also finds, with a wide scatter. That changes its energy above the hull only where elemental Sn is a competing phase."], "values": {"sites": {"Sn1": {"isomer_shift_mm_per_s": 1.37, "quadrupole_splitting_mm_per_s": 0.2, "Vzz_1e21_V_per_m2": -2.36, "asymmetry": 0, "Vzz_axis": "along c"}, "Sn2": {"isomer_shift_mm_per_s": 1.46, "quadrupole_splitting_mm_per_s": -1.27, "Vzz_1e21_V_per_m2": 15.3, "asymmetry": 0, "Vzz_axis": "along c"}}, "mean_isomer_shift_mm_per_s": 1.41}, "structure": {"cell": {"a": 4.138, "c": 6.833}, "sites": [["Ti", "1a", 0, 0, 0], ["Cu", "1d", 0.5, 0.5, 0.5], ["Cu", "4i", 0, 0.5, 0.2625], ["Sn", "1b", 0, 0, 0.5], ["Sn", "1c", 0.5, 0.5, 0]], "relaxed_in": "r²SCAN", "starting_structure": "a calculated one from the Open Quantum Materials Database"}, "ground_state": {"method": "r²SCAN", "program": "dft", "energy_above_hull_meV_per_atom": 72, "magnetic_order": "none"}, "notes_on_the_results": {"notes": ["By Löwdin's projections, Sn1's valence shell holds 1.46 s and 3.64 p electrons, of which the p orbital along the axis of Vzz holds 1.22 electrons, and the two across it 1.21 each on average; Sn2's valence shell holds 1.44 s and 3.43 p electrons, of which the p orbital along the axis of Vzz holds 1.07 electrons, and the two across it 1.18 each on average. These counts move charge from anions to cations, so they compare only between sites with like neighbours, and to about 0.03 electron. In our tests an imbalance of under 0.2 electron followed the gradient poorly. In a few test crystals an s electron was worth about +3.6 mm/s of shift, and a p electron −0.4."]}, "run_times": {"this_property": ["r²SCAN single point with electric field gradients (8 atoms, 3,200 k-points): 20 s on 16 vCPUs (AMD EPYC).", "r²SCAN single point with electric field gradients (8 atoms, 1,536 k-points): 37 s on 4 vCPUs (AMD EPYC).", "r²SCAN single point (8 atoms, 720 k-points): 30 s on 4 vCPUs (AMD EPYC).", "Together these used 9.8 vCPU-minutes."]}}